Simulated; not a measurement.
{"formula": "CuMgInTe3", "space_group": "Cm", "property": "orbital make-up of the electronic states", "method": {"name": "r²SCAN+rVV10, with Löwdin's projections of the states", "program": "our DFT code", "known_error": "In our tests on 61 crystals, our DFT code and VASP agreed within 0.05 eV on a centre and 1 point on a share nine times in ten, but another choice of orbitals often changes a share by 10 to 60% of itself, and typically moves a centre by 0.1 eV, or by 0.3 for an early metal's d and 0.7 for a metal's p."}, "notes": ["Our DFT code projects the states on free atoms' orbitals, made orthogonal by Löwdin's method, and our own script averages over energy, so counts and shares are approximate.", "A shell's centre is the mean energy of the middle 80% of its filled states, over all its element's atoms, and its marks are the means around their 10% and 90% points. Its count includes its share of the bonds, so a formally empty shell has one too.", "Energies are from the valence-band top, and states are counted down to −12 eV, or −17 for In 5s, In 5p, Te 5s and Te 5p. A shell may have gaps between its marks, so its centre is a mean and needn't be a level. Weight in a distant band can pull a mark far out, and the centre too.", "The shares of the highest filled and the lowest empty state are means over any states that are degenerate with them. Those within 0.3 eV can differ, since a flatter band nearby can outweigh that state.", "The rest of the states lies in shells that aren't named, such as most elements' outer s, or in no orbital, as between the atoms. Most metals' empty p shells aren't projected on, so their neighbours' counts and shares take in part of that weight.", "These states are calculated without spin–orbit coupling, which would split In 5p and Te 5p.", "The remaining notes are on the crystal's structure and ground state.", "r²SCAN+rVV10 puts Cu's and Ag's filled d levels too high, so such a compound's gap is typically 0.6 to 1.1 eV too narrow, and can close.", "With spin–orbit coupling a gap in r²SCAN+rVV10 is usually too narrow, so it needn't be nearer the real one than the gap without."], "structure": {"cell": {"a": 14.748, "b": 4.443, "c": 6.277, "beta": 115.18}, "sites": [["Cu", "2a", 0, 0, 0], ["Mg", "2a", 0.3384, 0, 0.3245], ["In", "2a", 0.6631, 0, 0.6373], ["Te", "2a", 0.1572, 0, 0.9131], ["Te", "2a", 0.4985, 0, 0.2042], ["Te", "2a", 0.8448, 0, 0.5957]], "relaxed_in": "r²SCAN+rVV10", "starting_structure": "a calculated one, made by putting other elements into a structure from the Materials Project or the Crystallography Open Database and relaxing it with the learned potential PET-OMat"}, "values": {"filled_shells": {"Cu 3d": {"electrons_per_atom": 9.9, "centre_eV": -1.92, "lower_mark_eV": -3.1, "upper_mark_eV": -0.8}, "In 5s": {"electrons_per_atom": 1.1, "centre_eV": -6.46, "lower_mark_eV": -11.7, "upper_mark_eV": -3.8}, "In 5p": {"electrons_per_atom": 1.7, "centre_eV": null, "lower_mark_eV": null, "upper_mark_eV": -1.6}, "Te 5s": {"electrons_per_atom": 1.8, "centre_eV": -11.38, "lower_mark_eV": -12.0, "upper_mark_eV": -8.9}, "Te 5p": {"electrons_per_atom": 4.8, "centre_eV": -2.9, "lower_mark_eV": -4.9, "upper_mark_eV": -0.9}}, "shares_within_0.3_eV_of_the_valence_band_top_percent": {"Te 5p": 60, "Cu 3d": 35, "In 5p": 1, "Te 5s": 1, "the rest": 4}, "shares_within_0.3_eV_of_the_conduction_band_bottom_percent": {"Te 5p": 35, "In 5s": 33, "Te 5s": 10, "In 5p": 7, "Cu 3d": 3, "the rest": 13}, "shares_of_the_highest_filled_state_percent": {"Te 5p": 65, "Cu 3d": 33, "the rest": 3}, "shares_of_the_lowest_empty_state_percent": {"In 5s": 30, "Te 5s": 22, "Te 5p": 20, "In 5p": 4, "Cu 3d": 1, "the rest": 24}}, "ground_state": {"method": "r²SCAN+rVV10", "program": "our DFT code", "energy_above_hull_meV_per_atom": 27, "magnetic_order": "none"}, "notes_on_the_results": {"notes": ["Part of In 5p lies far down, among the s bands, which pull its lower mark down to −11.5 eV, and can pull its centre too, which comes out at −4.95 eV, so neither is given as a value."]}, "run_times": {"this_property": ["Our DFT code, r²SCAN+rVV10 single point with density of states (6 atoms, 245 k-points, 1,690-point k-mesh for the density of states): 40 s on 16 vCPUs (AMD EPYC)."]}}